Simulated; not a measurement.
{"formula": "MgZrN2", "space_group": "I4_1/amd", "property": "point defect", "of": {"defect": "S on N's site"}, "method": {"name": "r²SCAN supercell at one k-point, searched from several starting structures in PBEsol, corrected for its size, and set against HSE06's band edges", "program": "VASP 6.6.1, with our DFT code for the band edges and the permittivity, and pydefect 0.10.1 for the correction", "known_error": "Twenty donors' levels were 0.15 eV from measured ones on average, but the seven deeper than 0.1 eV were 0.4 off and the worst 1.4; formation energies were 0.5 eV off for Schottky and Frenkel pairs, nearly all in halides, and a like calculation of neutral oxygen vacancies was 0.8 eV off."}, "notes": ["Charges from +1 to −1 were calculated, in a supercell of 80 atoms whose images lie 10.0 Å apart. There, at one mean-value k-point, away from Γ, VASP relaxed ten defect structures with PBEsol, and then, with r²SCAN, the best at each charge that the defect held. A relaxation stops, often at its first step in the second functional, once it is predicted to gain under 4 meV more in the first or 8 meV in the second, and that gain is counted. One that runs out of steps may have up to 50 meV left. The size correction (after Kumagai and Oba) uses a static permittivity of 42 to 56 by axis.", "N₂ is taken as no richer than at 1000 K and 1 bar, and all else is at 0 K.", "Only the nearest neighbours are listed, so longer bonds may be left out."], "caution": "Some of these results are doubtful; see the notes after them.", "structure": {"origin_choice": 2, "cell": {"a": 4.457, "c": 9.209}, "sites": [["Mg", "4a", 0, 0.75, 0.125], ["Zr", "4b", 0, 0.25, 0.375], ["N", "8e", 0, 0.25, 0.1347]], "relaxed_in": "r²SCAN", "starting_structure": "a calculated one from the Materials Project"}, "values": {"host_band_gap_eV": 1.6, "stable_charges": [1, 0], "transition_levels": [{"charges": "+1/0", "above_valence_band_eV": 1.59, "below_conduction_band_eV": 0.0, "kind": "shallow donor"}], "formation_energy_with_fermi_level_at_valence_band_top_eV": {"+1": 0.55, "0": 2.14}, "formation_energy_with_fermi_level_in_mid_gap_eV": 1.34, "growth_for_these_energies": {"favours_the_defect": "most", "chemical_potentials_from_elements_at_0_K_eV": {"S": -1.98, "N": -1.03}, "in_equilibrium_with": ["solid MgS from the Materials Project", "solid MgZr₃N₄ from our own calculations"]}}, "ground_state": {"method": "r²SCAN", "program": "our DFT code", "energy_above_hull_meV_per_atom": 0, "magnetic_order": "none"}, "notes_on_the_results": {"notes": ["Aligned by the mean electrostatic potential, HSE06's valence-band top lies 0.53 eV below r²SCAN's, and its conduction-band bottom 0.07 eV above r²SCAN's, whose gap is 1.00 eV with the supercell's settings. Unless it is said below, a deep level stays put while those edges move, so its depth changes by that edge's shift.", "The level (+1/0) is shallow: no deeper state of its electron was found by a search that began in PBEsol, and a hydrogen-like model with a calculated band mass of 0.29 free-electron masses binds it by under 0.01 eV.", "At a charge of +1, it has 3 Mg at 2.37 to 2.41 Å and 3 Zr at 2.45 to 2.53 Å, where N had 3 Zr at 2.22 Å and 3 Mg at 2.23 to 2.39 Å.", "At a charge of −1 the extra electrons spread widely from each of the search's usual starting structures that settled in PBEsol, whose conduction band lies too low. So four distorted starting structures were relaxed again at a k-point where that band lies 0.55 eV higher. None gave a settled structure with those electrons localised in the gap. A DX centre isn't ruled out.", "The remaining notes are on the crystal's structure and ground state.", "At its size, the gap in r²SCAN is typically 20 to 40% too narrow, by our tests, and can be under half the real one."]}, "run_times": {"this_property": ["Our DFT code, r²SCAN single point (8 atoms, 5×5×5 k-mesh): 2 s on 4 vCPUs (AMD EPYC 9R45).", "Our DFT code, HSE06 single point (8 atoms, 147 k-points): 9.7 min on 16 vCPUs (Intel Xeon).", "Our DFT code, r²SCAN single point with band energies (8 atoms, 245 k-points, bands at 4 k-points): 4 s on 4 vCPUs (Intel Xeon 6975P-C).", "Our DFT code, r²SCAN DFPT Γ-point phonons, permittivity and Born charges with their ground state (8 atoms, 245 k-points, 980-point k-mesh for the density and further k-points of its own for the field's response): 32 s on 16 vCPUs (Intel Xeon).", "pydefect, finite-size charge corrections, 9 runs: 2 to 3 s each on 4 vCPUs, summing to 21 s.", "Its runs, timed or not, include those on the perfect crystal, and any on an element, but not those behind its hull of competing phases."]}}